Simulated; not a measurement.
{"formula": "Th(AsO4)F", "space_group": "C2/m", "property": "refractive index and optical absorption", "method": {"name": "r²SCAN by independent particles, moved to HSE06's gap, without excitons, local fields, phonons or spin–orbit coupling", "program": "dft", "known_error": "In our tests on 54 crystals with direct gaps over 1.2 eV, it missed the refractive index measured below the gap by 3% on average, while Abbe numbers were about a quarter too high, and absorption near the edge was often only half the measured."}, "notes": ["The onsets share the error of HSE06's gap. In our tests on 19 crystals other than halides to which it gave over 6 eV, HSE06 missed the measured gap, mostly an edge of absorption, by 0.65 eV on average, and was usually too narrow.", "The remaining notes are on the crystal's structure and ground state.", "The gap in r²SCAN is typically 20 to 30% too narrow, by our tests."], "structure": {"cell": {"a": 9.457, "b": 7.284, "c": 6.845, "beta": 106.53}, "sites": [["Th", "4i", 0.2185, 0, 0.1325], ["As", "4i", 0.3495, 0, 0.7198], ["O", "4i", 0.2488, 0, 0.4779], ["O", "4i", 0.47, 0, 0.2523], ["O", "8j", 0.1968, 0.3225, 0.1474], ["F", "4i", 0.0218, 0, 0.8296]], "relaxed_in": "r²SCAN", "starting_structure": "a calculated one from the Alexandria database"}, "values": {"refractive_index_at_long_wavelengths": 1.7, "electronic_permittivity": 2.9, "refractive_index_at_589_nm": 1.72, "refractive_index_at_589_nm_by_polarisation": {"along b": 1.7, "nearly perpendicular to the bc plane": 1.73, "at 7° from c": 1.74}, "birefringence_at_long_wavelengths": 0.037, "birefringence_at_589_nm": 0.039, "abbe_number": 56, "onset_of_direct_absorption_at_1_per_μm_eV": 7.08, "onset_above_band_gap_eV": 0.58, "onset_of_direct_absorption_at_10_per_μm_eV": 7.51, "direct_absorption_at_589_nm_per_μm": 0, "efficiency_of_an_ideal_solar_cell_0.5_μm_thick_by_direct_absorption_percent": 0.0}, "ground_state": {"method": "r²SCAN", "program": "dft", "energy_above_hull_meV_per_atom": 0, "magnetic_order": "none"}, "notes_on_the_results": {"notes": ["Every transition is moved up by 1.32 eV, which makes the least direct gap 6.50 eV, as in HSE06. That is also its band gap.", "The transition across r²SCAN's least direct gap, at Γ, is forbidden or nearly so: its Kane energy 2|p|²/m is under 0.01 eV. The first transition at that point whose mean Kane energy is 1 eV or more lies 0.58 eV higher.", "Direct absorption that is under 1 per μm, but can still matter in a thick piece, begins at the least direct gap of 6.50 eV.", "Some polarisation reaches 1 per μm at 7.07 eV, and at 7.35 eV all of them do, a spread of 0.28 eV. The first polarisation lies at 30° from c and the last nearly perpendicular to the bc plane, 64° apart.", "Up to 14 eV, the mean ε₂, smoothed by 0.1 eV, has peaks of 3.6 at 8.4 eV, 4.0 at 9.4 eV, 3.7 at 11.8 eV and 2.7 at 13.6 eV."]}, "run_times": {"this_property": ["HSE06 single point with band energies (14 atoms, 30 k-points, bands at 5 k-points): 18 s on 16 vCPUs (Intel Xeon).", "r²SCAN single point with independent-particle optics (14 atoms, 84 k-points, 129 bands, k·p interpolation between the k-points): 3.4 min on 4 vCPUs (Intel Xeon).", "r²SCAN single point with independent-particle optics (14 atoms, 84 k-points, 1 k-point for the optics, 53 empty bands): 59 s on 4 vCPUs (Intel Xeon).", "Together these used 22 vCPU-minutes."]}}